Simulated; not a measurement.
{"material": "amorphous Ti₀.₆La₀.₄O₁.₃₁N₀.₃₃ on 4H-SiC", "family": "amorphous insulators on GaN and silicon carbide", "design": {"channel": "4H-SiC", "host": "Ti", "guest": "La", "share": 0.4, "nitrogen": 0.2}, "what": "one cell of amorphous Ti₀.₆La₀.₄O₁.₃₁N₀.₃₃", "formula": "La15Ti23N13O49", "method": "Quenched from the melt with the learned potential PET-MAD, which also gave the vibrations, and relaxed with its cell in r²SCAN (our DFT code). The gap with vibrations is from one snapshot, so its difference from the gap at rest is noisy. A gap is at Γ. It passes over one filled level for every 20 anions, and up to as many empty ones that are spread over fewer than ten atoms. The optical permittivity is from r²SCAN in VASP.", "check_against_measurements": {"summary": "Barriers for holes were compared with 18 photoemission values from three groups, mostly of simple oxides on GaN. A change of insulator within one group's values was 0.63 eV off, against 1.03 eV for predicting no change, but among the metal oxides alone it was hardly better than predicting no change. Barriers for electrons failed the same check (1.6 eV off, no better than no change), and oxynitrides, the interface's own dipole and the other properties are unchecked.", "properties": {"barrier for holes": {"bar": "missed, with an error in a change of 0.63 eV, where 0.5 was allowed and predicting no change gives 1.03", "least_change_taken_as_resolved": "0.65 eV"}}, "failed": {"barrier for electrons": "an error in a change of 1.63 eV, against a bar of 0.50 and 1.60 for predicting no change"}}, "known_limit": "Against 12 measured cases on GaN and SiC, ten of this method's conduction edges were within about 0.8 eV, as often high as low. MgO's was about 3 eV too low, and that of an oxide of Al and Ti 1.5 eV too high. So a change in the barrier for electrons between insulators was no better than predicting none.", "caveats": ["By our own rule, a cell is partly crystallised if its cations' strongest Bragg peak is over half a perfect crystal's. Glassy ones have 0.15 to 0.4 of it, and some lie between.", "The hybrid's gaps of these glasses can miss those of real films by about 2 eV either way. Silica's is 9.9 eV against a measured 8.9 (Afanas'ev and Stesmans, 2000), and MgO's barriers on GaN are 2.3 eV for holes and 0.1 for electrons, against a measured 1.2 and 2.8 (Supardan and colleagues, 2019)."], "quench_ps": 14.1, "partly_crystallised": false, "density_g_cm3": 4.752, "optical_permittivity_zz": 4.997, "gap_ev": {"r2scan": 2.899, "hse06": 3.894, "dielectric_dependent_pbe0": 4.226, "dielectric_dependent_pbe0_with_vibrations": 4.092}, "cations": {"La": {"anions_around": 7.267, "median_bond_angstrom": 2.532}, "Ti": {"anions_around": 5.0, "median_bond_angstrom": 1.903}}, "largest_force_left_ev_angstrom": 0.047, "structure_from_learned_potential": {"lattice_angstrom": [[11.318, 0.0, 0.0], [0.0, 11.318, 0.0], [0.0, 0.0, 11.318]], "sites_fractional": [["O", 0.2198, 0.0291, 0.3327], ["La", 0.5792, 0.8252, 0.2838], ["Ti", 0.7221, 0.3412, 0.3848], ["La", 0.7185, 0.2744, 0.911], ["O", 0.4595, 0.6232, 0.2732], ["O", 0.5635, 0.2574, 0.7315], ["O", 0.8395, 0.9334, 0.7933], ["La", 0.7491, 0.9176, 0.993], ["La", 0.9795, 0.4639, 0.9636], ["Ti", 0.3669, 0.5617, 0.8779], ["O", 0.7114, 0.4403, 0.7136], ["N", 0.8897, 0.0249, 0.1505], ["La", 0.2708, 0.6512, 0.1726], ["Ti", 0.5519, 0.5704, 0.3981], ["O", 0.5959, 0.7732, 0.0658], ["O", 0.0876, 0.8254, 0.1744], ["O", 0.2941, 0.764, 0.4787], ["O", 0.1283, 0.0337, 0.8264], ["Ti", 0.1043, 0.4712, 0.6752], ["N", 0.7484, 0.4928, 0.9627], ["Ti", 0.4847, 0.8011, 0.9548], ["La", 0.4542, 0.7724, 0.6396], ["O", 0.6115, 0.0135, 0.6251], ["O", 0.9214, 0.7798, 0.9489], ["N", 0.9591, 0.5718, 0.1527], ["Ti", 0.9946, 0.7174, 0.0843], ["O", 0.3319, 0.2231, 0.418], ["Ti", 0.6877, 0.2905, 0.6306], ["O", 0.0588, 0.8094, 0.7306], ["Ti", 0.2626, 0.5743, 0.485], ["N", 0.2916, 0.4303, 0.776], ["O", 0.6449, 0.9915, 0.166], ["Ti", 0.9598, 0.907, 0.24], ["O", 0.4545, 0.9546, 0.4413], ["O", 0.3511, 0.7162, 0.9913], ["N", 0.7057, 0.0041, 0.3967], ["N", 0.5912, 0.233, 0.4896], ["La", 0.1974, 0.8154, 0.8742], ["O", 0.1958, 0.0929, 0.1079], ["O", 0.6562, 0.0806, 0.9245], ["N", 0.5261, 0.5912, 0.8765], ["Ti", 0.2552, 0.1957, 0.289], ["Ti", 0.952, 0.2683, 0.6349], ["O", 0.2194, 0.4213, 0.5166], ["O", 0.1522, 0.3253, 0.9751], ["O", 0.1227, 0.6587, 0.0027], ["La", 0.0647, 0.781, 0.5209], ["O", 0.833, 0.439, 0.3125], ["O", 0.588, 0.7085, 0.472], ["La", 0.048, 0.4143, 0.3595], ["O", 0.7034, 0.2244, 0.252], ["N", 0.3457, 0.2059, 0.9398], ["Ti", 0.9024, 0.7902, 0.775], ["N", 0.8132, 0.2136, 0.7084], ["O", 0.3628, 0.8415, 0.2522], ["O", 0.2934, 0.1805, 0.6949], ["O", 0.4259, 0.54, 0.5102], ["N", 0.3955, 0.1997, 0.178], ["O", 0.5496, 0.8502, 0.8181], ["La", 0.0319, 0.1279, 0.9971], ["N", 0.3544, 0.4825, 0.0403], ["O", 0.2123, 0.3476, 0.2159], ["O", 0.0771, 0.3059, 0.748], ["O", 0.0861, 0.2087, 0.3512], ["O", 0.327, 0.9375, 0.7253], ["Ti", 0.3456, 0.0917, 0.0549], ["Ti", 0.3135, 0.903, 0.3874], ["Ti", 0.7521, 0.0672, 0.2498], ["Ti", 0.0842, 0.068, 0.436], ["N", 0.9814, 0.4237, 0.5718], ["La", 0.4034, 0.331, 0.5767], ["Ti", 0.577, 0.0681, 0.4793], ["O", 0.8592, 0.7818, 0.2034], ["La", 0.5785, 0.537, 0.0967], ["O", 0.1811, 0.5857, 0.3493], ["La", 0.8257, 0.0011, 0.5907], ["O", 0.1793, 0.9682, 0.541], ["O", 0.4096, 0.9508, 0.9845], ["La", 0.8214, 0.5752, 0.5804], ["O", 0.0117, 0.5491, 0.777], ["O", 0.0175, 0.1257, 0.581], ["Ti", 0.21, 0.0401, 0.6898], ["N", 0.9741, 0.9553, 0.3994], ["O", 0.6656, 0.4679, 0.4819], ["O", 0.8738, 0.793, 0.6026], ["O", 0.5588, 0.4052, 0.2886], ["O", 0.6844, 0.6255, 0.2713], ["O", 0.577, 0.3257, 0.0626], ["Ti", 0.2349, 0.2897, 0.8245], ["O", 0.822, 0.275, 0.49], ["O", 0.7777, 0.6748, 0.7705], ["O", 0.9061, 0.2732, 0.9835], ["Ti", 0.6857, 0.5549, 0.8325], ["Ti", 0.2936, 0.3363, 0.0701], ["La", 0.4949, 0.0687, 0.8031], ["O", 0.9303, 0.6375, 0.4074], ["Ti", 0.5472, 0.2711, 0.2032], ["O", 0.1561, 0.6164, 0.6], ["O", 0.3226, 0.6881, 0.7686], ["Ti", 0.8494, 0.6101, 0.2716]]}, "structure_after_r2scan": {"lattice_angstrom": [[11.419, 0.015, 0.048], [0.015, 11.225, -0.202], [0.048, -0.202, 11.32]], "sites_fractional": [["O", 0.2214, 0.0313, 0.3326], ["La", 0.5741, 0.827, 0.277], ["Ti", 0.7188, 0.3494, 0.3883], ["La", 0.7161, 0.2696, 0.9167], ["O", 0.4553, 0.6232, 0.2713], ["O", 0.5647, 0.2555, 0.743], ["O", 0.851, 0.9293, 0.7976], ["La", 0.7428, 0.908, 0.9864], ["La", 0.9751, 0.4624, 0.9503], ["Ti", 0.363, 0.5593, 0.8883], ["O", 0.7024, 0.4431, 0.705], ["N", 0.8876, 0.0227, 0.1508], ["La", 0.2693, 0.6532, 0.1788], ["Ti", 0.55, 0.5785, 0.3968], ["O", 0.5894, 0.7717, 0.0569], ["O", 0.0878, 0.8257, 0.1663], ["O", 0.297, 0.7704, 0.4784], ["O", 0.1322, 0.0402, 0.8277], ["Ti", 0.1073, 0.4756, 0.673], ["N", 0.7446, 0.4913, 0.956], ["Ti", 0.4833, 0.7813, 0.94], ["La", 0.452, 0.7733, 0.6324], ["O", 0.6215, 0.0175, 0.6259], ["O", 0.922, 0.7729, 0.9505], ["N", 0.9596, 0.5651, 0.1498], ["Ti", 0.9981, 0.7104, 0.0802], ["O", 0.3394, 0.2265, 0.4163], ["Ti", 0.6866, 0.2835, 0.6387], ["O", 0.0672, 0.8128, 0.733], ["Ti", 0.2671, 0.5728, 0.4858], ["N", 0.2875, 0.4332, 0.7788], ["O", 0.6417, 0.9914, 0.1646], ["Ti", 0.9589, 0.9043, 0.2384], ["O", 0.4575, 0.9626, 0.4431], ["O", 0.3466, 0.7107, 0.0004], ["N", 0.7114, 0.0025, 0.3955], ["N", 0.5935, 0.2363, 0.4967], ["La", 0.2039, 0.8209, 0.8814], ["O", 0.1914, 0.0902, 0.1049], ["O", 0.654, 0.0748, 0.925], ["N", 0.5221, 0.5932, 0.8853], ["Ti", 0.2579, 0.1968, 0.2908], ["Ti", 0.9508, 0.271, 0.6341], ["O", 0.2263, 0.4216, 0.5142], ["O", 0.1492, 0.3274, 0.9771], ["O", 0.1227, 0.6493, 0.9967], ["La", 0.0709, 0.7757, 0.5179], ["O", 0.8311, 0.4333, 0.3074], ["O", 0.5802, 0.7231, 0.4662], ["La", 0.048, 0.4178, 0.3517], ["O", 0.6972, 0.2235, 0.258], ["N", 0.3387, 0.2047, 0.9386], ["Ti", 0.9133, 0.7829, 0.7759], ["N", 0.817, 0.2115, 0.7103], ["O", 0.3625, 0.8449, 0.255], ["O", 0.2895, 0.1841, 0.6918], ["O", 0.4297, 0.5487, 0.516], ["N", 0.3928, 0.1928, 0.1761], ["O", 0.5551, 0.8468, 0.814], ["La", 0.0268, 0.1247, 0.998], ["N", 0.3547, 0.4797, 0.0429], ["O", 0.2143, 0.3482, 0.2197], ["O", 0.0722, 0.3162, 0.7502], ["O", 0.0861, 0.2089, 0.3524], ["O", 0.3295, 0.9396, 0.7186], ["Ti", 0.3387, 0.0861, 0.0492], ["Ti", 0.3158, 0.9101, 0.3926], ["Ti", 0.7504, 0.0662, 0.2487], ["Ti", 0.0842, 0.0683, 0.4343], ["N", 0.9938, 0.4244, 0.5653], ["La", 0.406, 0.3334, 0.581], ["Ti", 0.5847, 0.068, 0.4817], ["O", 0.8614, 0.7765, 0.2049], ["La", 0.5761, 0.5329, 0.0981], ["O", 0.1752, 0.5943, 0.3576], ["La", 0.8306, 0.9918, 0.597], ["O", 0.1798, 0.9715, 0.5377], ["O", 0.3946, 0.9424, 0.9704], ["La", 0.8308, 0.5668, 0.5824], ["O", 0.0032, 0.5616, 0.7644], ["O", 0.0118, 0.1269, 0.5794], ["Ti", 0.212, 0.0399, 0.6894], ["N", 0.9786, 0.9485, 0.3998], ["O", 0.666, 0.4868, 0.4725], ["O", 0.8829, 0.7827, 0.606], ["O", 0.5512, 0.4039, 0.2948], ["O", 0.682, 0.6269, 0.2665], ["O", 0.5749, 0.3207, 0.0688], ["Ti", 0.2305, 0.2914, 0.8254], ["O", 0.8163, 0.3006, 0.5035], ["O", 0.7762, 0.6744, 0.7734], ["O", 0.9046, 0.2733, 0.9826], ["Ti", 0.6815, 0.5567, 0.8302], ["Ti", 0.2905, 0.3341, 0.0705], ["La", 0.4952, 0.064, 0.805], ["O", 0.9293, 0.6323, 0.4041], ["Ti", 0.5426, 0.267, 0.2083], ["O", 0.1728, 0.6204, 0.609], ["O", 0.3377, 0.6984, 0.7833], ["Ti", 0.8482, 0.6081, 0.268]]}, "run_times": ["r²SCAN and HSE06 on the channel's crystal in our DFT code (8 atoms): 8 s on 16 vCPUs (Intel Xeon).", "melt, quench and vibrations of the glass with PET-MAD, 6 runs (100 atoms): 874 to 1,607 s each on 4 vCPUs (Intel Xeon).", "r²SCAN relaxation of the glass in our DFT code, 6 runs (100 atoms): 153 to 764 s each on 16 vCPUs (AMD EPYC, Intel Xeon).", "levels of the glass in our DFT code, once with HSE06 and twice with dielectric-dependent PBE0, 6 runs (100 atoms): 286 to 585 s each on 16 vCPUs (AMD EPYC, Intel Xeon).", "melt and quench of the insulator on the channel with PET-MAD, 10 runs (271 atoms): 593 to 1,262 s each on 16 vCPUs (AMD EPYC, Intel Xeon).", "r²SCAN relaxation of the stack in our DFT code, 10 runs (367 atoms): 201 to 1,029 s each on 16 vCPUs (AMD EPYC, Intel Xeon)."]}